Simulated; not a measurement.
{"formula": "La2HfPt4Si3", "space_group": "P-4m2", "property": "orbital make-up of the electronic states", "method": {"name": "r²SCAN, with Löwdin's projections of the states", "program": "our DFT code", "known_error": "In our tests on 61 crystals, our DFT code and VASP agreed within 0.05 eV on a centre and 1 point on a share nine times in ten, but another choice of orbitals often changes a share by 10 to 60% of itself, and typically moves a centre by 0.1 eV, or by 0.3 for an early metal's d and 0.7 for a metal's p."}, "notes": ["Our DFT code projects the states on free atoms' orbitals, made orthogonal by Löwdin's method, and our own script averages over energy, so counts and shares are approximate.", "A shell's centre is the mean energy of the middle 80% of its filled states, over all its element's atoms, and its marks are the means around their 10% and 90% points. Its count includes its share of the bonds, so a formally empty shell has one too.", "Energies are from the Fermi level, and states are counted down to −12 eV, or −17 for La 5d, Hf 5d and Si 3p. A shell may have gaps between its marks, so its centre is a mean and needn't be a level. Weight in a distant band can pull a mark far out, and the centre too.", "Densities of states are of both spins, and are converged to about 5%, except beside narrow peaks and in dips. Those at the Fermi level are averaged over about 0.1 eV, so beside a steep edge they take in its tail.", "The rest of the states lies in shells that aren't named, such as most elements' outer s, or in no orbital, as between the atoms. Most metals' empty p shells aren't projected on, so their neighbours' counts and shares take in part of that weight.", "The d shell of La is wide enough to take in part of the neighbours' states, so its weight in the filled states and at the Fermi level can be too high.", "The f shell of La is empty in the free atom, so its count is mixed in from other states, and its weight in the filled states and at the Fermi level depends much on the projection.", "These states are calculated without spin–orbit coupling, which would split Hf 5d and Pt 5d."], "values": {"filled_shells": {"La 5d": {"electrons_per_atom": 2.2, "centre_eV": -2.76, "lower_mark_eV": -7.5, "upper_mark_eV": -0.3}, "La 4f": {"electrons_per_atom": 0.2, "centre_eV": -2.3, "lower_mark_eV": -5.4, "upper_mark_eV": -0.2}, "Hf 5d": {"electrons_per_atom": 3.0, "centre_eV": -2.96, "lower_mark_eV": -6.3, "upper_mark_eV": -0.3}, "Pt 5d": {"electrons_per_atom": 8.9, "centre_eV": -4.22, "lower_mark_eV": -5.8, "upper_mark_eV": -2.2}, "Si 3p": {"electrons_per_atom": 2.9, "centre_eV": -3.81, "lower_mark_eV": -6.3, "upper_mark_eV": -0.7}}, "states_at_the_fermi_level_per_eV_per_atom": 0.55, "mean_states_per_eV_per_atom_in_ranges_from_the_fermi_level": {"−1.5 to 0 eV": 0.57, "−0.3 to 0 eV": 0.59, "0 to 0.3 eV": 0.61, "0 to 1.5 eV": 0.39}, "shares_at_the_fermi_level_percent": {"La 5d": 26, "Hf 5d": 19, "Pt 5d": 19, "Si 3p": 18, "La 4f": 4, "the rest": 14}, "states_at_the_fermi_level_per_eV_per_atom_of_its_element": {"La 5d": 0.73, "La 4f": 0.11, "Hf 5d": 1.05, "Pt 5d": 0.26, "Si 3p": 0.33}}, "structure": {"cell": {"a": 4.336, "c": 10.265}, "sites": [["La", "2g", 0, 0.5, 0.2607], ["Hf", "1a", 0, 0, 0], ["Pt", "1c", 0.5, 0.5, 0.5], ["Pt", "1d", 0, 0, 0.5], ["Pt", "2g", 0, 0.5, 0.8574], ["Si", "1b", 0.5, 0.5, 0], ["Si", "2g", 0, 0.5, 0.6224]], "relaxed_in": "r²SCAN", "starting_structure": "a calculated one from the Alexandria database"}, "ground_state": {"method": "r²SCAN", "program": "our DFT code", "energy_above_hull_meV_per_atom": 67, "magnetic_order": "none"}, "notes_on_the_results": {"notes": ["Within 1.5 eV of the Fermi level the density of states, per eV and atom and averaged over about 0.1 eV, is highest (0.68) at −0.25 eV. It stays above half of that from −1.88 to +0.68 eV, which reaches beyond those 1.5 eV. Within 1.5 eV of the Fermi level it is lowest (0.15) at +0.90 eV."]}, "run_times": {"this_property": ["Our DFT code, r²SCAN single point with density of states (10 atoms, 256 k-points, 1,575-point k-mesh for the density of states): 29 s on 16 vCPUs (AMD EPYC)."]}}